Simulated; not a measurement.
{"formula": "InAl3As4", "space_group": "P-43m", "property": "a dopant's or impurity's charge states, levels and formation energy", "of": {"defect": "Bi on As's site"}, "series": ["Guests on As's site in InAl3As4 (P-43m)", "Bi on As's site in different crystals"], "results": {"r²SCAN": {"method": {"name": "r²SCAN supercell at one k-point, searched from several starting structures in PBEsol, corrected for its size, and set against HSE06's band edges", "program": "VASP 6.6.1 for the supercells and the alignment of the band edges, and our DFT code for the host's permittivities, gap in HSE06 and competing phases, with our own scripts for the search, the relaxations and the size correction", "known_error": "As it's run here, against 16 measured levels of s and p elements on a site (12 in Si or Ge), this method was 0.09 eV off on average, or 7% of the gap (34% at worst), where guessing mid-gap is 31% off. That passed our mark. It gave no value for 2 more. The tests of the method as it's run here weren't blind: the calculation, and our rules for which values count, were refined after results on those cases had been seen, though nothing was fitted to them. Formation energies were checked only for 8 interstitial 3d metals in Si, and were 0.43 eV (16%) from measured ones on average, and mostly too low.", "formation_energies": "They are VASP's, all lowered by 0.07 eV, which is our DFT code's difference from it on single points at a charge of 0, each with its own elements. That is because VASP's PAW files here are lighter."}, "values": {"host_band_gap_in_HSE06_eV": 2.15, "stable_charges": [1, 0], "transition_levels": [{"charges": "+1/0", "above_valence_band_eV": 0.03, "below_conduction_band_eV": 2.12}], "formation_energy_with_fermi_level_at_valence_band_top_eV": {"+2": 1.49, "+1": 0.87, "0": 0.89}, "formation_energy_with_fermi_level_in_mid_gap_eV": 0.89, "growth_for_these_energies": {"favours_the_defect": "most", "chemical_potentials_from_elements_at_0_K_eV": {"Bi": 0.0, "As": -0.6}, "in_equilibrium_with": ["the phases into which the crystal would decompose, in its place", "solid InBi from the Materials Project", "solid InAs from the Materials Project"]}, "unpaired_electrons": {"+1": 1, "0": 0}}, "bader_charges": {"method": "Bader's partition of r²SCAN's density in our DFT code, on VASP's structures and spins, in units of e. They are usually much smaller than formal charges.", "by_the_cell's_charge": {"+1": {"guest": -1.19, "atom_that_it_replaces": -1.78, "nearest_neighbours": [{"element": "In", "count": 1, "mean_charge": 0.74, "in_the_perfect_crystal": 0.83}, {"element": "Al", "count": 3, "mean_charge": 2.03, "in_the_perfect_crystal": 2.09}]}, "0": {"guest": -1.44, "atom_that_it_replaces": -1.78, "nearest_neighbours": [{"element": "In", "count": 1, "mean_charge": 0.72, "in_the_perfect_crystal": 0.83}, {"element": "Al", "count": 3, "mean_charge": 2.03, "in_the_perfect_crystal": 2.09}]}}}, "second_code": {"method": "Our DFT code repeated the stable states in r²SCAN as single points on VASP's structures and spins, with its own PAW files and its own energies of the elements. It then searched each for a lower electronic state, with the spin free and the atoms held. The structures, the band edges, any change in a larger supercell and any hydrogen-like estimate are taken from the first calculation, so those aren't checked.", "levels_above_valence_band": {"(+1/0)": {"VASP_eV": 0.03, "dft_eV": 0.02, "difference_as_percent_of_the_gap": -0.5}}, "formation_energy_from_the_elements_in_mid_gap": {"VASP_eV": 1.56, "dft_eV": 1.5, "difference_as_percent": -4.5}, "search_by_charge": {"+1": "It found no state more than 0.05 eV lower.", "0": "It found no state more than 0.05 eV lower."}}, "g0w0": {"method": "Our DFT code ran G₀W₀ from r²SCAN, without spin–orbit coupling, on the host's own cell, with a k-mesh of 3×3×3, and on the defect's closed shells, with the supercell's 48 sites and one k-point. A closed shell's quasiparticle gives the level with the atoms held, and our own code corrects that for the cell's size, taking its charge as a point. VASP's energy of the relaxation that follows is added where an electron leaves, and subtracted where one arrives. A level that takes several electrons at once is the mean of its steps. These levels weren't converged in the cell's size or checked against measurements, and a d or f level can depend strongly on the functional from which G₀W₀ starts.", "host's_gap_eV": 2.34, "levels": {"(+1/0)": {"r²SCAN's_level_as_percent_of_HSE06's_gap": 1, "G₀W₀'s_level_above_its_valence_band_eV": -0.07, "as_percent_of_its_gap": -3, "steps": [{"from_charge": 0, "to_charge": 1, "G₀W₀'s_level_with_the_atoms_held_eV": -0.22, "r²SCAN's_relaxation_energy_eV": 0.15}]}}}}, "HSE06": {"method": {"name": "HSE06 supercell at one k-point, with the atoms relaxed from where r²SCAN left them after a search in PBEsol, and corrected for its size", "program": "Our DFT code, after the semilocal runs in VASP 6.6.1, with our own scripts for the search, the relaxations and the size correction", "known_error": "As it's run here, against 18 measured levels of s and p elements on a site (13 in Si or Ge), this method was 0.08 eV off on average, or 9% of the gap (36% at worst), and mostly too high, where guessing mid-gap is 32% off. That passed our mark. The tests of the method as it's run here weren't blind: the calculation, and our rules for which values count, were refined after results on those cases had been seen, though nothing was fitted to them."}, "values": {"host_band_gap_eV": 2.15, "stable_charges": [0], "transition_levels": []}}, "DD-RSH-CAM": {"method": {"name": "DD-RSH-CAM supercell at one k-point, with the atoms relaxed from where r²SCAN left them after a search in PBEsol, and corrected for its size", "program": "Our DFT code, after the semilocal runs in VASP 6.6.1, with our own scripts for the search, the relaxations and the size correction", "known_error": "As it's run here, against 16 measured levels of s and p elements on a site (13 in Si or Ge), this method was 0.10 eV off on average, or 10% of the gap (42% at worst), and mostly too high, where guessing mid-gap is 31% off. That passed our mark. It gave no value for 2 more. The tests of the method as it's run here weren't blind: the calculation, and our rules for which values count, were refined after results on those cases had been seen, though nothing was fitted to them."}, "values": {"host_band_gap_eV": 2.26, "stable_charges": [0], "transition_levels": []}}}, "agreement": "The functionals r²SCAN, HSE06 and DD-RSH-CAM disagree on whether this defect can turn positive (a donor level): in r²SCAN it is stable at a charge of +1 and 0; in HSE06 and DD-RSH-CAM at 0. A level counts here however deep it is, and needn't dope the crystal. No level has a value in two of them. These results aren't independent: the hybrids start from r²SCAN's structures and spins, or from each other's, and try no other charge, and r²SCAN takes HSE06's band edges.", "formation_energy_from_the_elements_in_mid_gap": {"about": "The guest comes from its element at 0 K, and any atom that it replaces returns to its own, so no compound limits their chemical potentials. The Fermi level is in the middle of HSE06's gap, and each method has its own lowest charge there. The elements have r²SCAN's structures and magnetic orders in each method, but for weak moments and moves worth under 0.05 eV, and any change that r²SCAN found in a larger supercell is added in each. Unless it's noted otherwise, the r²SCAN and rev-vdW-DF2 values are VASP's, shifted by our DFT code's difference from it on single points in r²SCAN. The HSE06 value comes from the same code and supercells as its levels, with no dispersion forces. The rev-vdW-DF2 value comes from single points in VASP on r²SCAN's structures and spins, at each charge within 0.5 eV of the lowest in r²SCAN. HSE06's and rev-vdW-DF2's formation energies haven't been checked against measurements.", "r²SCAN": {"program": "VASP, shifted towards our DFT code", "charge": 0, "energy_eV": 1.5}, "HSE06": {"program": "our DFT code", "charge": 0, "energy_eV": 1.42, "by_charge_with_fermi_level_at_valence_band_top_eV": {"0": 1.42}}, "rev-vdW-DF2": {"program": "VASP, shifted towards our DFT code", "charge": 0, "energy_eV": 1.48}, "agreement": {"on_the_sign": "they agree", "spread_eV": 0.08, "spread_as_percent_of_the_mean_size": 5}}, "explaining_quantities": {"about": "These are for the first supercell, and the charges that came out stable, except those whose energy is only an estimate. Each functional relaxes from the last one's structure, and stops once it's predicted to gain under 8 meV more (16 in r²SCAN, after its first step), so distances may be a few hundredths of an Å off its own minimum, or still the last one's. One k-point can split bonds that should be equal, by as much as 6% for a soft centre in a narrow gap, and so a splitting of that size doesn't show a real distortion. A guest's move off its site may be false too. Orbitals are Kohn–Sham ones at the supercell's one k-point, which misses the band edges, and count from that functional's own valence-band top with no correction for the cell's charge, so they aren't transition levels. The nearest atoms needn't all be bonded.", "host_band_edges_on_r²SCAN's_structure_with_the_mean_potentials_aligned": {"r²SCAN": {"valence_band_top_eV": 0.0, "conduction_band_bottom_eV": 1.87}, "HSE06": {"valence_band_top_eV": -0.21, "conduction_band_bottom_eV": 1.94}}, "host_static_permittivity_in_r²SCAN_principal_values": [11.2, 11.2, 11.2], "r²SCAN": {"moments_and_shares": "within VASP's atomic spheres", "nearest_atoms_of_the_replaced_atom_Å": {"Al": [2.47, 2.47, 2.47], "In": [2.61]}, "by_charge": {"+1": {"nearest_atoms_Å": {"Al": [2.7, 2.71, 2.71], "In": [2.97]}, "guest_off_its_site_Å": 0.07, "largest_move_of_a_host_atom_Å": 0.28, "the_cell's_moment_μB": 1, "moment_on_the_guest_μB": 0.3, "highest_filled_orbital": {"eV": -0.34, "percent_on_the_guest": 25}, "lowest_empty_orbital": {"eV": 0.08, "percent_on_the_guest": 41}}, "0": {"no_atom_moved_in_this_functional": true, "nearest_atoms_Å": {"Al": [2.67, 2.67, 2.68], "In": [2.77]}, "guest_off_its_site_Å": 0.01, "largest_move_of_a_host_atom_Å": 0.21, "the_cell's_moment_μB": 0, "highest_filled_orbital": {"eV": -0.18, "percent_on_the_guest": 34}, "lowest_empty_orbital": {"eV": 2.21, "percent_on_the_guest": 2}}}}, "HSE06": {"moments_and_shares": "Hirshfeld's and Voronoi's, in our DFT code", "nearest_atoms_of_the_replaced_atom_Å": {"Al": [2.47, 2.47, 2.47], "In": [2.6]}, "by_charge": {"0": {"nearest_atoms_Å": {"Al": [2.65, 2.65, 2.65], "In": [2.79]}, "guest_off_its_site_Å": 0.02, "largest_move_of_a_host_atom_Å": 0.19, "the_cell's_moment_μB": 0, "highest_filled_orbital": {"eV": -0.21, "percent_on_the_guest": 22}, "lowest_empty_orbital": {"eV": 2.51, "percent_on_the_guest": 1}}}}, "DD-RSH-CAM": {"moments_and_shares": "Hirshfeld's and Voronoi's, in our DFT code", "nearest_atoms_of_the_replaced_atom_Å": {"Al": [2.47, 2.47, 2.47], "In": [2.61]}, "by_charge": {"0": {"no_atom_moved_in_this_functional": true, "nearest_atoms_Å": {"Al": [2.67, 2.67, 2.68], "In": [2.77]}, "guest_off_its_site_Å": 0.01, "largest_move_of_a_host_atom_Å": 0.21, "the_cell's_moment_μB": 0, "highest_filled_orbital": {"eV": -0.21, "percent_on_the_guest": 22}, "lowest_empty_orbital": {"eV": 2.6, "percent_on_the_guest": 1}}}}}, "structure": {"host": {"relaxed_in": "r²SCAN", "relaxed_by": "our DFT code", "cell": {"a": 5.781}, "sites": [["In", "1a", 0, 0, 0], ["Al", "3c", 0, 0.5, 0.5], ["As", "4e", 0.2605, 0.2605, 0.2605]], "starting_structure": "an ordered model of a disordered alloy, made by putting other elements into a structure from the Materials Project or the Crystallography Open Database and relaxing it with the learned potential PET-OMat"}, "defect_in_r²SCAN": {"supercell_vectors_Å": [[-5.781, -5.781, 5.781], [-5.781, 5.781, 5.781], [-5.781, 0.0, -11.561]], "the_16_nearest_atoms_from_the_guest_by_charge_Å": {"+1": [["Al", 1.47, 1.48, -1.71], ["Al", 1.47, -1.74, 1.46], ["Al", -1.75, 1.47, 1.46], ["In", -1.72, -1.71, -1.7], ["As", -0.05, 2.74, 2.73], ["As", 2.73, -0.04, 2.74], ["As", 2.75, 2.76, -0.05], ["As", 2.77, -0.06, -3.09], ["As", -3.1, -0.06, 2.77], ["As", -0.06, 2.78, -3.1], ["As", 2.79, -3.11, -0.05], ["As", -0.04, -3.12, 2.79], ["As", -3.12, 2.79, -0.06], ["As", -0.01, -3.07, -3.07], ["As", -3.08, 0.0, -3.07], ["As", -3.09, -3.08, 0.0]], "0": [["Al", -1.63, 1.5, 1.5], ["Al", 1.5, -1.63, 1.5], ["Al", 1.5, 1.51, -1.63], ["In", -1.59, -1.6, -1.61], ["As", 2.8, 0.0, 2.8], ["As", 0.0, 2.81, 2.81], ["As", 2.81, 2.81, 0.0], ["As", -3.05, -0.01, 2.8], ["As", 2.81, -0.01, -3.04], ["As", -3.05, 2.82, -0.01], ["As", 2.82, -3.06, 0.0], ["As", 0.0, -3.07, 2.82], ["As", 0.0, 2.82, -3.06], ["As", -3.04, -3.04, 0.0], ["As", -3.04, 0.01, -3.04], ["As", 0.01, -3.05, -3.05]]}}}, "notes": {"on all the methods": ["Charges from +4 to −2 were calculated, in a supercell of 48 atoms whose images lie 10.0 Å apart. There, at one mean-value k-point, away from Γ, VASP relaxed 50 defect structures with PBEsol, and then, with r²SCAN, the best at each charge that the defect held. A relaxation stops, often at its first step in the second functional, once it is predicted to gain under 4 meV more in the first or 8 meV in the second (16 after its first step), and that gain is counted. One that runs out of steps may have up to 50 meV left. The size correction (after Kumagai and Oba) uses a static permittivity of 11.2. Of the structures in PBEsol, 16 began from random distortions, at charges of +1 and 0. Where PBEsol left other forms near the best there, the lowest few were relaxed in r²SCAN too. Last, one in PBEsol began from the best structure of a nearby charge. That stage found no clearly lower state that is counted.", "With r²SCAN, VASP also ran the states that are stable or nearly so in a larger supercell, of 96 atoms whose images lie 14.2 Å apart, but at a charge of +1, a carrier that was held in the first cell didn't stay localised there by our test, which can be too strict. So they all keep the first cell's energies, of which that state's is less sure than usual.", "Spin–orbit coupling is left out, and could move a level in the 6p shell of Bi by half an eV or more, though hardly one in its 6s shell.", "An electron that might trap itself beside it wasn't sought.", "Only the nearest neighbours are listed, so longer bonds may be left out.", "Every value leaves out spin–orbit coupling, which in r²SCAN narrows the host's gap by 0.10 eV (5%).", "The host was relaxed with its symmetry kept. On a coarser k-mesh that both codes took, VASP's gap with the supercell's PAW files differs from our DFT code's in HSE06 by +0.001 eV (+0.0%), and in DD-RSH-CAM by +0.015 eV (+0.7%).", "DD-RSH-CAM's share of exact exchange comes from the electronic permittivity in r²SCAN, and wasn't made self-consistent. Fitted to the screening in the random-phase approximation on r²SCAN's bands, its inverse range is 1.19 Å⁻¹.", "The search can still miss a lower structure. In 91 settled defects of a random sample, twelve further random starting structures at each charge that they held lowered the least energy at some Fermi level by over 0.1 eV in 11, in r²SCAN's first supercell. The median of those falls was 0.4 eV (17% of the gap), and the largest 1.9 eV. Counting unstable charges too, 27 of 424 states fell by over 0.1 eV. This record's values include no such further random structures.", "To scale any error here, 0.1 eV is 4.6% of this crystal's gap in HSE06. The tests and other runs of ours that the methods' notes cite mostly used earlier builds of the programs."], "on r²SCAN": ["Aligned by the mean electrostatic potential, HSE06's valence-band top lies 0.21 eV below r²SCAN's, and its conduction-band bottom 0.07 eV above r²SCAN's, whose gap is 1.87 eV with the supercell's settings. Unless it is said below, a deep level stays put while those edges move, so its depth changes by that edge's shift.", "At a charge of 0, it has 3 Al at 2.67 Å and 1 In at 2.77 Å, where As had 3 Al at 2.47 Å and 1 In at 2.61 Å. At a charge of +1, with one unpaired electron and 46% of the atoms' spin on one Bi, it has 3 Al at 2.71 Å and 1 In at 2.97 Å, where As had 3 Al at 2.47 Å and 1 In at 2.61 Å.", "These energies put the crystal 11 meV per atom above its competing phases of other formulas, which is within the functional's error, so it is taken as level with them, which narrows the chemical potentials' range or fixes them.", "With the Fermi level at the valence-band top, the formation energy is 2.97 eV at a charge of +4 and 2.10 eV at +3. By these runs those charges are never stable, and in a larger cell the defect may not keep them.", "At a charge of +2, where it isn't stable, the last carriers may be the band's own, which only so small a cell holds near the defect. The level (+1/0) lies inside r²SCAN's own valence band, and would leave the gap if it moved with that edge to HSE06's. The level (+1/0) lies so near the valence-band top that the charge +1 may not be stable.", "The chemical potentials rest on energies at 0 K in r²SCAN, by our DFT code, of the elements, the host and any competing phases, each relaxed within its symmetry and searched for lower magnetic states in small cells. Those phases were picked from lists of known and predicted crystals by earlier calculations and learned potentials' estimates, so one may have been missed. Unmeasured cells that seem to be only the host with a little of the guest weren't counted.", "The formation energy depends only on the difference between the two chemical potentials, and other pairs may give the same."], "on HSE06": ["Our DFT code then relaxed the perfect cell and six of the defect's structures in HSE06, on the same lattice. The perfect cell's atoms moved by up to 0.01 Å, which gained 0.00 eV, and the defect's structures were given the same moves beforehand. The valence-band top and the gap of 2.15 eV are HSE06's by our DFT code for the crystal's own cell, whose atoms were relaxed likewise, but on a k-mesh and with its symmetry kept. That hardly changed the gap.", "At each structure's end our DFT code searched for a lower electronic state, with the net spin free. The atoms were held in that search, so it can miss a state that is lower only once they have moved. For the states that count it found none more than 0.03 eV lower.", "The defect is neutral at every Fermi level, with no level found in the gap. No positive state was found to be stable in the gap (though the crossing (+1/0) lies only 0.08 eV inside the valence band). No negative state was found to be stable in the gap.", "Counting from the valence-band top, the study from r²SCAN's energies, in the same gap, has (+1/0) at 0.03 eV.", "At a charge of 0, it has 3 Al at 2.65 Å and 1 In at 2.79 Å, where As had 3 Al at 2.47 Å and 1 In at 2.60 Å.", "The defect's own relaxation in HSE06 gained 0.05 eV at +4, 0.05 eV at +3, 0.01 eV at +2, 0.01 eV at +1 and 0.00 eV at 0."], "on DD-RSH-CAM": ["Our DFT code then relaxed the perfect cell and six of the defect's structures in DD-RSH-CAM, on the same lattice. The perfect cell's atoms hardly moved. The valence-band top and the gap of 2.26 eV are DD-RSH-CAM's by our DFT code for the crystal's own cell, whose atoms were relaxed likewise, but on a k-mesh and with its symmetry kept. That hardly changed the gap. DD-RSH-CAM's share of exact exchange falls from 100% at short range to 11% at long range, which is the inverse of the crystal's electronic permittivity, and is half way between at 0.4 Å.", "At each structure's end our DFT code searched for a lower electronic state, with the net spin free. The atoms were held in that search, so it can miss a state that is lower only once they have moved. For the states that count it found none more than 0.03 eV lower.", "The defect is neutral at every Fermi level, with no level found in the gap. No positive state was found to be stable in the gap (though +1 misses by under 0.01 eV). No negative state was found to be stable in the gap.", "Counting from the valence-band top, the study from r²SCAN's energies, in HSE06's gap of 2.2 eV, has (+1/0) at 0.03 eV. That puts (+1/0) 2.13 eV below HSE06's conduction-band bottom.", "At a charge of 0, it has 3 Al at 2.67 Å and 1 In at 2.77 Å, where As had 3 Al at 2.47 Å and 1 In at 2.61 Å.", "The defect's own relaxation in DD-RSH-CAM gained 0.02 eV at +4, 0.03 eV at +3, 0.01 eV at +2, 0.00 eV at +1 and 0.00 eV at 0."]}, "run_times": ["HSE06 single point, with a search for lower states, in our DFT code (48 atoms): 124 s on 8 vCPUs (AMD EPYC).", "HSE06 relaxation, with a search for lower states, in our DFT code, 7 runs (48 atoms): 80 to 603 s each on 8 vCPUs (AMD EPYC, Intel Xeon).", "HSE06 band edges of the host in our DFT code, 2 runs (8 atoms): 7 to 12 s each on 16 vCPUs (AMD EPYC).", "HSE06 relaxation of the host's own cell in our DFT code (8 atoms): 13 s on 8 vCPUs (AMD EPYC).", "DD-RSH-CAM single point, with a search for lower states, in our DFT code (48 atoms): 121 s on 8 vCPUs (AMD EPYC).", "DD-RSH-CAM relaxation, with a search for lower states, in our DFT code, 7 runs (48 atoms): 56 to 2,147 s each on 8 vCPUs (AMD EPYC, Intel Xeon).", "DD-RSH-CAM band edges of the host in our DFT code, 2 runs (8 atoms): 8 to 15 s each on 16 vCPUs (AMD EPYC).", "DD-RSH-CAM relaxation of the host's own cell in our DFT code (8 atoms): 19 s on 8 vCPUs (AMD EPYC).", "HSE06 single point of a reference in our DFT code, 2 runs (2 atoms): 16 to 28 s each on 8 vCPUs (AMD EPYC).", "r²SCAN single point, with a search for lower states, in our DFT code, 3 runs (48 atoms): 30 to 38 s each on 8 vCPUs (AMD EPYC).", "r²SCAN single point of a reference in our DFT code, 2 runs (2 atoms): 3 to 5 s each on 8 vCPUs (AMD EPYC).", "G₀W₀ of the host in our DFT code (8 atoms): 47 s on 16 vCPUs (Intel Xeon).", "G₀W₀ of a doped supercell in our DFT code (48 atoms): 269 s on 16 vCPUs (Intel Xeon)."]}